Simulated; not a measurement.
{"formula": "Fe3Si", "space_group": "Pm-3m", "property": "magnetic moments under pressure", "method": {"name": "r²SCAN, from cells of slightly less and more volume with the shape and atoms relaxed, at 0 K", "program": "dft", "known_error": "In our tests of r²SCAN on three strongly magnetic metals, the net moment's fall with pressure was within 12% of the measured one in two of them, but three times too small in YFe₂, and in 29 crystals whose d ln m/d ln V was 1 or more, another meta-GGA found no magnetic order in half, and typically differed by a factor of two in the rest."}, "notes": ["The remaining notes are on the crystal's structure and ground state.", "r²SCAN puts the magnetic metals Cr, Fe and Co too low in energy beside many of their compounds, so one that has been made can seem unstable, most of all where that element is among its competing phases.", "r²SCAN can give a metal moments that are too large, or that the real one lacks, and can choose the wrong order."], "caution": "The crystal's structure or ground state is in some doubt; see the notes after the results.", "values": {"log_moment_slope_with_log_volume": 0.76, "hydrostatic_bulk_modulus_GPa": 174}, "structure": {"cell": {"a": 3.597}, "sites": [["Fe", "3c", 0, 0.5, 0.5], ["Si", "1a", 0, 0, 0]], "relaxed_in": "r²SCAN", "starting_structure": "a calculated one from the Alexandria database"}, "ground_state": {"method": "r²SCAN", "program": "dft", "energy_above_hull_meV_per_atom": 14, "magnetic_order": "ferromagnetic"}, "notes_on_the_results": {"notes": ["With 2% less and more volume (steps of 0.02 in ln V), and the shape and atoms relaxed, in the same magnetic order, the pressure changes by +3.59 and −3.37 GPa, which is a bulk modulus of 174 GPa.", "The integral of the spin density's size, which is 2.11 μB per atom, changes by −1.61% when squeezed and by +1.45% when stretched, so d ln m/d ln V is 0.76. The net moment changes by −0.113 and +0.095 μB per formula unit.", "The remaining notes are on the crystal's structure and ground state.", "The crystal's relaxation moved far from the starting structure.", "The crystal's relaxation began in space group P4/mmm with 4 atoms in the primitive cell, and ended within 0.03 Å of the higher symmetry of space group Pm-3m.", "The crystal lies 14 meV per atom above another structure of this formula, one from our own calculations in space group Pm-3n."]}, "run_times": {"this_property": ["r²SCAN relaxation in a fixed cell, 3 runs (4 atoms, 4,394 k-points, spin-polarised, 1 step): 7 to 12 s each on 16 vCPUs (Intel Xeon), summing to 26 s."]}}